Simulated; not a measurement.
{"formula": "Y2Zr2S7", "space_group": "Imm2", "property": "piezoelectric response", "method": {"name": "r²SCAN, from the Berry phases and stresses of strained cells, the Born charges and the vibrations at Γ, at 0 K", "program": "dft", "known_error": "In our tests of r²SCAN on three crystals like wurtzite, d₃₃ was 2 to 20% from the measured one, and a soft crystal's coefficients, or those whose electrons' and atoms' parts largely cancel, can be much further off."}, "notes": ["The coefficients are the independent ones of one domain, in Voigt's notation, with x along a and y in the plane of a and b. e is for a held strain, and d for a free crystal. Both change sign in the inverted crystal."], "caution": "Some of these results are doubtful; see the notes after them.", "values": {"largest_longitudinal_e_C_per_m2": null, "largest_longitudinal_d_pC_per_N": null, "largest_shear_d_pC_per_N": null, "size_of_hydrostatic_d_pC_per_N": null, "largest_longitudinal_g_mV_m_per_N": null, "largest_thickness_coupling_k2_percent": null, "largest_shear_thickness_coupling_k2_percent": null, "largest_clamped_film_e31f_C_per_m2": null, "largest_harvesting_figure_GPa": null, "e_C_per_m2": null, "d_pC_per_N": null}, "structure": {"cell": {"a": 3.802, "b": 13.736, "c": 8.365}, "sites": [["Y", "4d", 0, 0.2325, 0], ["Zr", "2a", 0, 0, 0.2576], ["Zr", "2b", 0, 0.5, 0.204], ["S", "2a", 0, 0, 0.926], ["S", "4d", 0, 0.1035, 0.5236], ["S", "4d", 0, 0.319, 0.2962], ["S", "4d", 0, 0.3725, 0.7082]], "relaxed_in": "r²SCAN", "starting_structure": "a calculated one from the Alexandria database"}, "ground_state": {"method": "r²SCAN", "program": "dft", "energy_above_hull_meV_per_atom": 85, "magnetic_order": "none"}, "notes_on_the_results": {"notes": ["Those differ slightly, which adds to the error of any difference between the runs, and can by itself fail a check.", "No reliable coefficients were found. With the atoms free, the lowest eigenvalue of the elastic constants, which counts a shear's constant twice, is −44.5 GPa, and still −28.4 GPa with the vibrations and strains stiffened by their likely error, so in this method the structure is mechanically unstable. The lowest eigenvalue belongs to the strain ε₄, with x along a and y in the plane of a and b. What the strained cells gave in r²SCAN follows. Those numbers are for a cell that is held in this shape, and don't count as results. Elastic constants, with the atoms free and no field: C₁₁ = 165, C₁₂ = 63.2, C₁₃ = 69.6, C₂₂ = 150, C₂₃ = 68.4, C₃₃ = 165, C₄₄ = −22.2, C₅₅ = 59.7 and C₆₆ = 40.9 GPa. Piezoelectric stress coefficients, with x along a and y in the plane of a and b: e₁₅ = −0.02, e₂₄ = 5.35, e₃₁ = −0.02, e₃₂ = 0.06 and e₃₃ = 1.22 C/m². In r²SCAN the least direct gap is only 0.29 eV, under our limit of 0.3 eV, below which the response to a field may not be converged.", "The remaining notes are on the crystal's structure and ground state.", "In r²SCAN, a gap as narrow as this crystal's is often half the real one, or less."]}, "run_times": {"this_property": ["r²SCAN DFPT Γ-point phonons, permittivity and Born charges with their ground state (11 atoms, 216 k-points, further k-points of its own for the field's response): 1.8 min on 16 vCPUs (Intel Xeon).", "r²SCAN DFPT Γ-point phonons with their ground state (11 atoms, 864 k-points): 2.2 min on 16 vCPUs (Intel Xeon).", "r²SCAN single point with Berry-phase polarisation, 6 runs (11 atoms, 12×12×12 k-mesh): 25 to 55 s each on 16 vCPUs, summing to 3.3 min.", "r²SCAN single point with Berry-phase polarisation (11 atoms, 12×12×12 k-mesh): 72 s on 16 vCPUs (AMD EPYC).", "Together these used 2.3 vCPU-hours."]}}